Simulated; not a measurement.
{"formula": "Tl2MnCl3F", "space_group": "Immm", "property": "magnetocrystalline anisotropy and orbital moments", "method": {"name": "r²SCAN with spin–orbit coupling, in the projected form, by second variation", "program": "dft", "known_error": "On insulators with first-row d³ or high-spin d⁵ ions in our tests, it missed the measured anisotropy by up to 0.35 meV per magnetic atom. On eight of those in the DFT code, second variation missed by up to 0.13 meV, which was half of that crystal's measured value, and gave the wrong sign for one with a tiny anisotropy. r²SCAN has no unique form for spins that can tilt. On 60 random magnets with small cells, in the DFT code but with older PAW data and coarser k-meshes, the spin–orbit part in its multicollinear form, which we trust less, differed from the projected form's by a median of 21%, and had the other sign for 6. In the projected form, second variation came within 10% of self-consistent runs for 56 of the 58 of those that had both."}, "notes": ["Spin–orbit coupling is added to the collinear state by second variation. In r²SCAN the spin moments within atomic spheres are Mn ±4.08 μB. This calculation leaves out the U, so its moments and gap differ from the ground state's. Without spin–orbit coupling, and on a rough k-mesh, the gap is about 2.4 eV.", "With so heavy an element, second variation can be a third off a self-consistent result.", "The anisotropy is for 0 K, and includes the dipolar energy. We haven't tested the orbital moments against measurements.", "The remaining notes are on the crystal's structure and ground state.", "In our tests on five chlorides and bromides, the gap in r²SCAN with a U was up to 1.5 eV too narrow. We have tested no fluoride, whose gap may be several eV too narrow.", "With spin–orbit coupling a gap in r²SCAN+U+rVV10 is usually too narrow, so it needn't be nearer the real one than the gap without.", "r²SCAN+U+rVV10 can choose the wrong magnetic order, or give one to a crystal that really has none."], "structure": {"cell": {"a": 4.082, "b": 5.09, "c": 16.456}, "sites": [["Tl", "4i", 0, 0, 0.3508], ["Mn", "2a", 0, 0, 0], ["Cl", "2d", 0.5, 0, 0.5], ["Cl", "4i", 0, 0, 0.1568], ["F", "2b", 0, 0.5, 0.5]], "relaxed_in": "r²SCAN+U+rVV10 (U = 1.7 eV on Mn)", "starting_structure": "a calculated one from the Alexandria database"}, "values": {"anisotropy_constant_MJ_per_m3": 0.0077, "anisotropy_energy_meV_per_magnetic_atom": 0.0082, "easy_axis": "c", "hard_axis": "[−0.03 1 0]", "direction_is_clear_of_the_known_error": false, "orbital_moments_μB": {"spins along c": {"Mn": 0.003}, "spins along [1 0.02 0]": {"Mn": 0.004}}}, "ground_state": {"method": "r²SCAN+U+rVV10", "program": "dft", "energy_above_hull_meV_per_atom": 12, "magnetic_order": "antiferromagnetic"}, "notes_on_the_results": {"notes": ["In the calculated order, spins are opposed in all of the Mn–Mn pairs at 4.08 Å and in all at 5.09 Å. The real crystal's pattern can be another.", "The easiest direction comes out as c. Spins along [1 0.02 0] cost 0.0082 meV per magnetic atom more, and along [−0.03 1 0], the hardest, 0.0475. The barrier between the first two is K = 0.0077 MJ/m³. K is less than semilocal functionals usually miss by in an insulator, so which direction is easier isn't settled. The order has less symmetry than the crystal, and this is for the domain whose spins are reversed by the shortest step along [1 −1 1] and kept by that along [111].", "In meV per magnetic atom, the energy along [1 0.02 0] less that along c is made of −0.0206 from spin–orbit coupling in second variation and +0.0288 from the dipolar fields between the atoms (without a sample's shape). Half the change in each element's spin–orbit energy is Tl +0.0136, Mn −0.0248, Cl −0.0334, F +0.0226. That splits what two elements cause together equally between them, and would add up to the first part if second order were exact.", "Orbital moments are means over a site's atoms, projected on orthogonalised (Löwdin) atomic orbitals, in second variation, and positive where parallel to the atom's spin.", "The dipolar part is summed over the spin density of the run without spin–orbit coupling. It leaves out each atom's field on itself, taking an atom to be all the points that lie nearest to it. With touching spheres as the atoms, it would be +0.0542 meV per magnetic atom, in place of +0.0288.", "In its projected form, r²SCAN sees the spin density only along the direction that is being tested, so a tilt of the spins away from that direction has no exchange field.", "The finest k-mesh has 288 points, with a smearing of 0.05 eV. The directions are compared by their free energies at that smearing. The PAW data and the cutoff, of 627 eV, are the defaults of the DFT code."]}, "run_times": {"this_property": ["r²SCAN single point (14 atoms, 36 k-points, spin-polarised): 17 s on 4 vCPUs (Intel Xeon).", "NumPy and SciPy, dipolar sum over the spin density: 8 s on 4 vCPUs (Intel Xeon).", "r²SCAN single point with force-theorem magnetic anisotropy, continued from the converged state, 2 runs (14 atoms, 36 k-points, spin-polarised): 64 s and 3.1 min (288-point k-mesh for the non-self-consistent bands) on 4 vCPUs (Intel Xeon).", "Together these used 18 vCPU-minutes."]}}